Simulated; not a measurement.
{"formula": "CuTiO3", "space_group": "P-1", "property": "electronic permittivity and Born charges", "method": {"name": "HSE06 perturbation theory, with the ions held, on the structure from r²SCAN, in its magnetic order", "program": "dft", "known_error": "In our tests of HSE06 on 15 magnetic insulators, beside four in which it gave no value or didn't finish, the electronic permittivity was typically 6% from the measured one, and no crystal's mean error was much over 10%, except in two compounds of Eu, whose values were 20 and 51% too high."}, "notes": ["The indices and the reflectance, at normal incidence, hold well below the gap and above the vibrations, and the polarisability is by Clausius and Mossotti's relation. A single permittivity is a mean over directions, and the single index and the reflectance follow from the mean electronic permittivity. The principal indices are listed lowest first, and the birefringence is their spread.", "Tensors have x along a and y in the plane of a and b, and a Born tensor is that of the atom at its site's listed position, with a row for each direction of the field. An element's sites are numbered in the structure's order.", "The structure's stability wasn't tested in HSE06.", "The remaining notes are on the crystal's structure and ground state.", "r²SCAN can choose the wrong magnetic order, or give one to a crystal that really has none."], "caution": "Some of these results are doubtful; see the notes after them.", "values": {"electronic_permittivity": 5.16, "refractive_index": 2.27, "principal_refractive_indices": [2.134, 2.255, 2.419], "birefringence": 0.284, "reflectance_below_the_gap": 0.151, "electronic_polarisability_Å3_per_formula_unit": 7.3, "electronic_permittivity_tensor": [[5.41, 0.51, -0.08], [0.51, 5.22, 0.28], [-0.08, 0.28, 4.86]], "born_charges_e": [{"site": "Cu", "mean": 2.32, "tensor": [[2.4, 0.42, -0.08], [0.32, 1.95, 0.14], [-0.11, 0.18, 2.62]]}, {"site": "Ti", "mean": 5.22, "tensor": [[5.67, 0.37, -0.04], [0.48, 6.04, 0.41], [0.09, 0.36, 3.95]]}, {"site": "O1", "mean": -2.48, "tensor": [[-2.78, 0.58, 0.04], [0.49, -2.32, -0.82], [0.02, -0.75, -2.35]]}, {"site": "O2", "mean": -2.55, "tensor": [[-3.35, -0.8, -0.76], [-0.97, -2.07, 0.1], [-0.87, 0.08, -2.24]]}, {"site": "O3", "mean": -2.51, "tensor": [[-1.95, -0.56, 0.84], [-0.32, -3.61, 0.17], [0.87, 0.12, -1.97]]}]}, "structure": {"cell": {"a": 4.893, "b": 5.1, "c": 5.256, "alpha": 65.58, "beta": 88.07, "gamma": 63.66}, "sites": [["Cu", "2i", 0.1475, 0.2056, 0.4499], ["Ti", "2i", 0.3532, 0.791, 0.0546], ["O", "2i", 0.0454, 0.0026, 0.2476], ["O", "2i", 0.3128, 0.2398, 0.7609], ["O", "2i", 0.3889, 0.3765, 0.2067]], "relaxed_in": "r²SCAN", "starting_structure": "a calculated one from the Alexandria database"}, "ground_state": {"method": "r²SCAN", "program": "dft", "energy_above_hull_meV_per_atom": 50, "magnetic_order": "antiferromagnetic"}, "notes_on_the_results": {"notes": ["Where the gap without exact exchange is narrow or closed, as it is here, HSE06's electronic permittivity can be far off.", "The remaining notes are on the crystal's structure and ground state.", "Without a U, the gap in r²SCAN of a compound with moments on an open d shell can be several times too narrow."]}, "run_times": {"this_property": ["HSE06 single point (20 atoms, 40 k-points, spin-polarised): 41 s on 16 vCPUs (AMD EPYC).", "HSE06 DFPT permittivity and Born charges with their ground state (20 atoms, 40 k-points, spin-polarised): 20 min on 32 vCPUs (AMD EPYC).", "Together these used 11 vCPU-hours."]}}